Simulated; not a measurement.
{"formula": "CdSiAs2", "space_group": "I-42d", "property": "the gap, split-off energies, and Rashba and valley splittings of an insulator", "method": {"name": "a study of the band edges with spin–orbit coupling, starting from the crystal as relaxed in r²SCAN", "program": "dft", "settings": {"functional": "r2SCAN"}, "run_in": "r²SCAN with spin–orbit coupling", "as_run": ["The DFT code calculated the crystal again in r²SCAN with spin–orbit coupling, self-consistently and with no atom moved."], "in_general": "The DFT code finds the band edges self-consistently with spin–orbit coupling, on the ground state's structure. A Rashba or other linear coefficient is half the slope at which the spins' branches part, from where time reversal joins them. In r²SCAN, split-off energies lie typically 5% under the measurements in Carrier and Wei (arXiv:cond-mat/0403409). One giant Rashba splitting matches Sakano's photoemission (arXiv:1205.3005). The gaps are too narrow. The DFT code gives the levels and spins. Our own scripts take their differences and slopes, and take the crystal field out of a split-off energy by Hopfield's model."}, "notes": ["The DFT code calculated the crystal again in r²SCAN with spin–orbit coupling, self-consistently and with no atom moved."], "values": {"band_gap_with_spin–orbit_coupling_in_r²SCAN_in_eV": 1.05, "split-off_energy_of_the_valence_edge_in_r²SCAN_in_eV": 0.293, "spin_splitting_at_the_valence_edge_in_r²SCAN_in_meV": 11, "linear_coefficient_of_the_valence_edge's_spin_splitting_in_r²SCAN_in_eV_Å": 0.34, "share_of_Rashba's_pattern_in_the_valence_edge's_spins_in_r²SCAN_in_%": 0, "share_of_the_valence_edge's_spins_on_one_axis_in_r²SCAN_in_%": 50, "overall_share_of_the_valence_edge's_spins_on_one_axis_in_r²SCAN_in_%": 50, "split-off_energy_of_the_conduction_edge_in_r²SCAN_in_eV": null, "spin_splitting_at_the_conduction_edge_in_r²SCAN_in_meV": 0, "linear_coefficient_of_the_conduction_edge's_spin_splitting_in_r²SCAN_in_eV_Å": 0.04, "share_of_Rashba's_pattern_in_the_conduction_edge's_spins_in_r²SCAN_in_%": 0, "share_of_the_conduction_edge's_spins_on_one_axis_in_r²SCAN_in_%": null, "overall_share_of_the_conduction_edge's_spins_on_one_axis_in_r²SCAN_in_%": null, "valley_splitting_of_the_valence_edge_in_r²SCAN_in_meV": 0}, "structure": {"cell": {"a": 5.918, "c": 10.937}, "sites": [["Cd", "4a", 0, 0, 0], ["Si", "4b", 0, 0, 0.5], ["As", "8d", 0.2905, 0.25, 0.125]], "relaxed_in": "r²SCAN", "starting_structure": "a calculated one from the Materials Project"}, "notes_on_the_results": {"notes": ["Band gap with the coupling: 1.05 eV, indirect, from a point near k = (0.02, 0, 0.01) to Γ, against 1.09 eV without it. At the conduction edge's k-point the direct gap is only 1.9 meV wider. Here k is in the reciprocal axes of the conventional cell.", "Without the coupling, the valence edge at Γ has three levels within 283 meV. With it, the second pair of levels there lies 226 meV lower than the first, and the third 468 meV lower. That fits one threefold level which the crystal field has split, with a split-off energy of 293 meV, though the levels' orbitals weren't examined.", "Without the coupling, the conduction edge isn't a threefold level that lies clear of the other bands, so it gets no split-off energy.", "Spins at the valence edge: the band's two branches lie 11 meV apart. The edge lies 0.017 Å⁻¹ from Γ, where time reversal makes them meet, and 1.9 meV higher than the band there. Near Γ they part by 2αk, with a linear coefficient α of 0.34 eV Å across [0 0 1] and next to nothing along it. The spins turn the opposite way to k as k goes round the point, in Dresselhaus's pattern. Their component along any one axis makes up at most 50% of their squared length, with each direction of k weighted by its splitting squared. Rashba's pattern makes up 0% of the spins' squared length, with the same weights.", "Spins at the conduction edge: the band's two branches lie within 1 meV of each other. Near Γ they have no splitting that is linear in k, or one with a coefficient under 0.05 eV Å. The fit gives about 0.037, which is too small for this tool to resolve."]}, "run_times": {"this_calculation": ["r²SCAN+SOC single point with band energies (8 atoms, 75 k-points, with a search for the band edges over many further k-points): 17 s on 16 vCPUs (AMD EPYC)."]}}